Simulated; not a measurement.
{"film": "amorphous In–Sn–Zn oxide (In:Sn:Zn = 3:1:2)", "defect": "a proton", "series": "Protons in whole cells of amorphous oxides, from film to film", "method": "Plane-wave PAW DFT in our DFT code, at the one k-point (¼, ¼, ¼) and at the film's own fixed lattice. r²SCAN found the structures, with the middle of a smooth cutoff at 330 eV in the searches and then at 540 eV. HSE06, DD-PBE0 and HISS are single points at those structures, at 510 eV. DD-PBE0 has 1/ε∞ = 0.251 of exact exchange, by the film's calculated ε∞, and HISS is a double range-separated hybrid. An even number of electrons was relaxed without spin, and then tested for a lower magnetic state in r²SCAN, but not in the hybrids. \"HSE06, relaxed\" has each structure converged again in HSE06. The search alone was at the k-point (½, ½, ½). A site is named by the metals about its O in the perfect film. The proton was relaxed from three starts on every O, and from more on the lower ones, with no anneal of the film. The hydride was relaxed in holes throughout the cell, and again about the lowest. A minimum or a hop wasn't kept if its atoms that move over 0.5 Å are 20 or more, and form a chain across the cell, and so join their own images. A glass can relax for good when it's disturbed. So at low or limiting minima the defect was undone and the film relaxed, and any gain of over 0.05 eV was added back there, and at each minimum that is nearer to that film than to the first. That test can miss a gain, so a low site may still owe some of its depth to one. It can also find a gain that a form hadn't taken, which puts that form too high. At −1, H was also searched throughout the cell as a hydroxyl beside two electrons that metals trap, mostly by drawing two metals together as the O between them made way, or by making room for a lone pair on any Sn, Sb or Ge. That search was at (¼, ¼, ¼), and passed over any form whose undoing left the glass itself lower. Each such form has its own correction for images. It had no hops, so how fast it arises is unknown. Hops between those minima were then tried in rounds, the likeliest to carry the flow first, by nudged elastic bands or from guessed saddles, and each saddle was converged and relaxed down both sides. It gets the lesser of their gains, and lies no lower than either. A converged elastic band also joins its own ends, at its top, and a low one that failed to was run longer, with twice the images. A band can step over a narrow saddle or a gain, or pass through a minimum or a hop that spans the cell, and so may join its ends too low. The search paired only minima whose O lie within 3.5 Å in the perfect film, and tried at most two hops between two O. But the film can shift two O together, so a last stage also allowed pairs whose O lie further apart, and any hop that was guessed to be low. It tried those that were likely to lower the way across, in up to six rounds. The long-range barrier is the top of the lowest way that was found from a site to its own periodic image, over the cell's lowest site, without the zero-point energy. The diffusivity D is that of one defect in equilibrium on the whole periodic network, as the mean of three axes. The search aims at the lowest way in any direction, so D is often that of one channel, which repeats from cell to cell. Rates are from harmonic transition-state theory with quantum modes and no thermal expansion, times Skodje and Truhlar's tunnelling factor for a parabolic barrier. A prefactor is one saddle's rate divided by exp(−barrier/kT), so it includes the zero-point energy, which the barrier leaves out. Every method's rate has r²SCAN's prefactor, in which any other mode within 15 cm⁻¹ of zero counts as 15. The modes are the whole cell's, at the search's settings. A site's share of the time includes its vibrations' free energy, and a rate from the lowest site counts only for that site's share. Only the sites and saddles that matter most were converged at 540 eV, and have their own hybrids and modes. The rest keep the search's energies, moved as those moved on average, though a hybrid can reorder them by a few tenths of an eV. A step's free energy is never taken as lower than that of either end. Where unconverged minima more than halved D in that way, the weightiest were converged too. A missed hop would make D too low, and a missed deeper site too high. A real film also has rarer and deeper sites than one cell, and other defects that trap, so fewer defects should move more slowly there. A formation energy has the Fermi level at the same method's conduction edge, with the atoms at rest, counts O from ½O₂ and H from ½H₂, and has Kumagai and Oba's correction for a charge's images, as the mean over the cell's converged structures at that charge. The level is the Fermi level at which the lowest forms that were found at the two charges tie, wherever they lie in the cell. It's counted from that edge, so one in the gap is negative. D at the edge is for the Fermi level at the conduction edge, if the proton freely becomes the cell's lowest hydride or, where that was searched, its lowest hydroxyl beside two trapped electrons, which are assumed not to move. It counts H's own three modes in each. A hydride can in fact hop, which may raise it by several decades where the (+1/−1) level is in the gap, while a lower form at −1 would lower it. A metal counts as bonded to O and to H within 2.65 and 2.45 Å for In, 2.6 and 2.35 Å for Sn and 2.5 and 2.25 Å for Zn. A bond to O is broken or made if it passes that by 0.15 Å on both sides.", "film's_making": "The film is modelled by 6 cubic and periodic cells of 145 atoms, with no surface and no hydrogen of their own. They're fully oxidised (In at +3, Sn at +4, Zn at +2), so no cation dopes them, and they have no carriers. A learned potential cooled each from a melt, at 30 K/ps from 1,900 to 700 K, at no pressure. Its cations began mixed at random, and cells so small can't show whether they would separate. r²SCAN relaxed the cells to zero pressure, though a cube keeps a shear stress, mostly of 1 to 2 GPa, and aged them: it put a vacancy (neutral, and +2) or a proton at each O, or a hydride beside each metal atom, relaxed, undid that and relaxed again, and kept forms that were over 0.04 eV lower with no O–O or metal–metal bond. A wider search can still find lower ones. A sputtered or ALD film isn't made so, and its structure may differ.", "known_errors": "The following tests are of the same methods in amorphous In–Ga–Zn oxides, and not in this film. In six cells of different compositions, r²SCAN's search went on with more starts at every O and about 70% more hops, but within its limits on which minima it pairs. That moved the barrier by at most 0.04 eV (3%), and D at 300 °C by at most 0.4 of a decade. An anneal by a learned potential, of 32 ps at up to 900 K, then led to a deeper site in two, by 0.12 and 0.18 eV (9 and 15% of the barrier, and about a decade in D), or in all six, by up to 0.5, if changes that span the cell count. In 14 cells the lowest site and the two weightiest saddles were converged again in a cell eight times as large, in r²SCAN at the lower cutoff and with no new search. The heights of 27 saddles moved by 0.12 eV (root mean square; 9% of the mean barrier), and by up to 0.3, while 1 didn't converge. None of those cells was of lowered density. Some of a site's depth in a hybrid may be a gain of the film's that r²SCAN lacks. The remaining tests were of single hops in such films. At the full cutoff and with opposite finite differences, 12 hops' r²SCAN prefactors moved by 0.08 of a decade (root mean square; 20%), but the harmonic approximation itself wasn't tested. At the same structures, 31 r²SCAN barriers differed in VASP by 0.05 eV (root mean square; 6%). Against the RPA at the same structures, 36 barriers of defects with H were on average 12% lower in r²SCAN, and 7 to 8% in HSE06 and DD-PBE0, while HISS's scattered by 12%. For 24 of bare vacancies, the root mean square difference was 5% in HSE06 and DD-PBE0, 10% in r²SCAN and 14% in HISS.", "lab_check": "Nothing that this method gives for defects in this film has been checked against measurements. Against six measured amorphous oxides with Sn or Mg, HSE06's gaps were on average 31% too narrow, and HISS's and DD-PBE0's 12 and 15% off (root mean squares). What follows is of the same method in oxides of In, Ga and Zn alone. For H⁺ in crystalline In₂O₃, HSE06's diffusivity at 450 °C was 6 times the measured one, within our bar of 30 times, but its activation energy was 44% (0.21 eV) too high, which misses our bar of 25%. In amorphous InGaZnO₄, HSE06's diffusivity (a geometric mean of eight cells) was off from four measured ones by a factor of 12 (from the logarithms' root mean square), within the bar of 30, being about 12 times too low at 100 °C and 19 times too high at 400. Its activation energy was 54% (0.44 eV) over the slope through those four, which misses the bar of 25%, and the other methods' were 46 to 68% over. The search was widened after the first comparison, in which HSE06 had a factor of 14 and 61%. The four are from one study, by way of a later paper's figure, of films rich in H whose ratio we took to be 1:1:1, and don't lie on one line: deuterium's slope up to 200 °C is 0.89 eV, and H's from 300 °C is 1.29. In crystalline ZnO, where we set no bar as measured slopes disagree, HSE06's diffusivity at 300 °C was about 85 times two measured ones, which traps may lower. Models of films' anneals and transistors' drift that were built on like calculations have missed their tests against measurements.", "cell": {"name": "cell 2", "atoms": "In30 Sn10 Zn20 O85", "side_Å": 12.29, "film's_density_g/cm³": 6.55, "defects_per_cm³": "5e+20"}, "search": "387 relaxations and 360 tried hops gave 316 minima and 228 saddles that were kept. Of those, 6 sites and 11 tops were converged at 540 eV and kept, which in r²SCAN at 300 °C have 95% of the defect's time and 81% of the resistance. The main ones are given.", "lowest_sites": [{"site": "O 77 (InSnZn)", "hydrogen": [{"nearest_O_Å": 0.972, "next_O_Å": 2.17, "between_those_O_Å": 2.74, "nearest_O's_metals": "Zn at 2.12 Å (6 O), Sn at 2.17 Å (6 O), In at 2.38 Å (6 O)", "Bader_charge_e": 0.58}], "film's_change": {"furthest_move": "O by 0.51 Å", "move_over_0.5_Å": "1 O", "bonds_broken": "1 Zn–O", "bonds_made": "1 In–O"}, "over_the_lowest_eV": {"r²SCAN": 0.0, "HSE06": 0.01, "DD-PBE0": 0.0, "HISS": 0.01, "HSE06, relaxed": 0.01}, "share_of_the_defect's_time_in_r²SCAN": {"100 °C": "31%", "400 °C": "20%"}}, {"site": "O 77 (InSnZn)", "hydrogen": [{"nearest_O_Å": 0.973, "next_O_Å": 2.15, "between_those_O_Å": 2.73, "nearest_O's_metals": "Zn at 2.10 Å (6 O), Sn at 2.17 Å (6 O), In at 2.39 Å (6 O)", "Bader_charge_e": 0.59}], "film's_change": {"furthest_move": "O by 0.27 Å"}, "over_the_lowest_eV": {"r²SCAN": 0.01, "HSE06": 0.01, "DD-PBE0": 0.01, "HISS": 0.02, "HSE06, relaxed": 0.01}, "share_of_the_defect's_time_in_r²SCAN": {"100 °C": "32%", "400 °C": "22%"}}, {"site": "O 77 (InSnZn)", "hydrogen": [{"nearest_O_Å": 0.974, "next_O_Å": 2.09, "between_those_O_Å": 2.69, "nearest_O's_metals": "Zn at 2.08 Å (6 O), Sn at 2.17 Å (6 O), In at 2.40 Å (6 O)", "Bader_charge_e": 0.59}], "film's_change": {"furthest_move": "O by 0.43 Å", "bonds_made": "1 Zn–O"}, "over_the_lowest_eV": {"r²SCAN": 0.01, "HSE06": 0.0, "DD-PBE0": 0.0, "HISS": 0.0, "HSE06, relaxed": 0.0}, "share_of_the_defect's_time_in_r²SCAN": {"100 °C": "29%", "400 °C": "21%"}}], "lowest_way_across_in_r²SCAN": {"steps": 25, "sites": "O 127 (In2Zn2), O 102 (In3Zn), O 78 (In4), O 80 (In2Zn2), O 98 (InZn2), O 135 (In2Zn2), O 100 (InSnZn2), O 77 (InSnZn), O 99 (In2Sn), O 130 (In3Zn), O 75 (In2Zn), O 127 (In2Zn2)"}, "limiting_steps": [{"step": "the proton turns on its O", "top": "a saddle", "sites": ["In2Zn2"], "H_moves_Å": 2.04, "film's_change": {"furthest_move": "In by 0.85 Å", "move_over_0.5_Å": "1 In and 1 O", "bonds_broken": "1 In–O", "bonds_made": "1 In–O"}, "hydrogen": [{"nearest_O_Å": 0.969, "next_O_Å": 2.09, "between_those_O_Å": 2.85, "nearest_O's_metals": "Zn at 1.97 Å (4 O), In at 2.17 Å (6 O), Zn at 2.28 Å (5 O)", "Bader_charge_e": 0.58}], "atoms_within_3.5_Å_of_the_moving_H_xyz": "H 0.00 0.00 0.00; O -0.69 0.68 0.06; O 1.07 -1.11 1.40; Zn 0.62 2.12 -0.24; In -0.53 -2.26 -0.19; O 0.94 -1.70 -1.41; O 2.12 1.00 -0.71; Zn 2.33 -1.14 -0.15; Zn -1.84 0.00 1.92; In -2.53 1.11 -1.00; O -2.17 -1.81 1.01; O -0.48 0.95 3.03; In 1.60 0.46 3.04", "imaginary_wavenumber_cm⁻¹": 372, "over_the_lowest_site_eV": {"r²SCAN": 1.03, "HSE06": 0.99, "DD-PBE0": 0.99, "HISS": 1.02, "HSE06, relaxed": 1.0}, "prefactor_from_r²SCAN's_lowest_site_THz": {"100 °C": 31.0, "200 °C": 27.0, "300 °C": 26.0, "400 °C": 25.0}, "share_of_the_network's_resistance_in_r²SCAN": {"100 °C": "55%", "400 °C": "13%"}}, {"step": "the proton moves to another O", "top": "a saddle", "sites": ["In2Zn2", "In2Zn"], "H_moves_Å": 0.81, "film's_change": {"furthest_move": "O by 0.69 Å", "move_over_0.5_Å": "1 O", "bonds_broken": "2 Zn–O"}, "hydrogen": [{"nearest_O_Å": 1.201, "next_O_Å": 1.26, "between_those_O_Å": 2.46, "nearest_O's_metals": "Zn at 1.98 Å (4 O), In at 2.15 Å (6 O), Zn at 2.17 Å (5 O)", "Bader_charge_e": 0.61}], "atoms_within_3.5_Å_of_the_moving_H_xyz": "H 0.00 0.00 0.00; O -1.00 -0.67 0.07; O 0.97 0.80 -0.01; In 0.38 1.66 1.70; Zn -0.20 -2.42 -0.39; O 1.13 -1.57 -1.61; Zn -1.72 -0.11 -1.90; In 1.74 0.69 -1.92; In -1.61 -0.82 2.12; O 0.49 -0.38 2.72; O -0.17 0.67 -2.79; O -1.51 1.41 2.54", "imaginary_wavenumber_cm⁻¹": 814, "over_the_lowest_site_eV": {"r²SCAN": 1.07, "HSE06": 1.05, "DD-PBE0": 1.06, "HISS": 1.09, "HSE06, relaxed": 1.05}, "prefactor_from_r²SCAN's_lowest_site_THz": {"100 °C": 220.0, "200 °C": 92.0, "300 °C": 54.0, "400 °C": 37.0}, "share_of_the_network's_resistance_in_r²SCAN": {"100 °C": "16%", "400 °C": "10%"}}, {"step": "the proton moves to another O", "top": "a saddle", "sites": ["In2Zn2", "InSn2Zn"], "H_moves_Å": 2.43, "film's_change": {"furthest_move": "O by 1.01 Å", "move_over_0.5_Å": "4 O and 1 Sn", "bonds_broken": "1 In–O, 1 Sn–O and 1 Zn–O", "bonds_made": "2 Zn–O"}, "hydrogen": [{"nearest_O_Å": 1.154, "next_O_Å": 1.31, "between_those_O_Å": 2.43, "nearest_O's_metals": "Zn at 1.89 Å (4 O), Sn at 2.11 Å (6 O), In at 2.64 Å (6 O)", "Bader_charge_e": 0.61}], "atoms_within_3.5_Å_of_the_moving_H_xyz": "H 0.00 0.00 0.00; O -0.41 0.37 -1.01; O 0.25 -0.07 1.28; In -1.69 0.85 1.25; Zn 0.81 -0.09 -2.38; Zn 1.57 1.31 1.67; O -2.43 -1.06 0.49; O -0.50 2.68 0.73; Sn -2.37 -0.07 -1.66; In 0.56 -2.26 1.83; Sn 0.68 2.84 -0.90; O -2.81 1.52 -0.39; O 2.17 -2.34 0.62; O 2.56 -0.72 -1.90; O 1.25 1.92 -2.54", "imaginary_wavenumber_cm⁻¹": 658, "over_the_lowest_site_eV": {"r²SCAN": 1.22, "HSE06": 1.2, "DD-PBE0": 1.21, "HISS": 1.27, "HSE06, relaxed": 1.2}, "prefactor_from_r²SCAN's_lowest_site_THz": {"100 °C": 800.0, "200 °C": 350.0, "300 °C": 210.0, "400 °C": 150.0}, "share_of_the_network's_resistance_in_r²SCAN": {"100 °C": "8%", "400 °C": "15%"}}, {"step": "the proton moves to another O", "top": "a saddle", "sites": ["In2Zn", "In2Zn2"], "H_moves_Å": 1.23, "film's_change": {"furthest_move": "O by 0.51 Å", "move_over_0.5_Å": "1 O", "bonds_broken": "1 Zn–O"}, "hydrogen": [{"nearest_O_Å": 1.207, "next_O_Å": 1.27, "between_those_O_Å": 2.4, "nearest_O's_metals": "Zn at 2.05 Å (5 O), In at 2.09 Å (6 O), In at 2.13 Å (6 O)", "Bader_charge_e": 0.6}], "atoms_within_3.5_Å_of_the_moving_H_xyz": "H 0.00 0.00 0.00; O 0.62 -1.02 -0.15; O -0.78 0.74 0.69; In -0.74 -1.51 1.35; O 1.96 1.42 0.60; Zn 2.14 -0.64 1.17; Zn 0.30 2.33 1.02; O 1.19 0.22 -2.61; In 0.85 -1.93 -2.07; O 0.89 -0.69 2.73; In -2.70 1.48 0.24; O -1.88 1.68 -1.94; Zn -0.57 0.87 -3.05; In 2.56 1.42 -1.48", "imaginary_wavenumber_cm⁻¹": 1120, "over_the_lowest_site_eV": {"r²SCAN": 1.05, "HSE06": 1.04, "DD-PBE0": 1.05, "HISS": 1.13, "HSE06, relaxed": 1.05}, "prefactor_from_r²SCAN's_lowest_site_THz": {"100 °C": 690.0, "200 °C": 220.0, "300 °C": 120.0, "400 °C": 75.0}, "share_of_the_network's_resistance_in_r²SCAN": {"100 °C": "5%", "400 °C": "13%"}, "sets_the_barrier_in": ["r²SCAN", "HSE06", "DD-PBE0", "HSE06, relaxed"]}, {"step": "the proton moves to another O", "top": "a saddle", "sites": ["InSnZn", "InSnZn2"], "H_moves_Å": 1.36, "film's_change": {"furthest_move": "Zn by 0.85 Å", "move_over_0.5_Å": "1 Zn", "bonds_broken": "1 Zn–O", "bonds_made": "1 Zn–O"}, "hydrogen": [{"nearest_O_Å": 1.242, "next_O_Å": 1.25, "between_those_O_Å": 2.46, "nearest_O's_metals": "Zn at 2.01 Å (6 O), Sn at 2.13 Å (6 O), In at 2.30 Å (6 O)", "Bader_charge_e": 0.59}], "atoms_within_3.5_Å_of_the_moving_H_xyz": "H 0.00 0.00 0.00; O -0.75 0.86 0.48; O 0.75 -0.62 -0.78; Zn 0.35 1.69 -0.98; O -1.77 -1.52 -0.54; In 0.22 -2.47 0.24; O -1.16 0.69 -2.27; Sn -2.52 0.48 -0.64; Sn -0.62 -1.24 -2.35; O 2.04 2.07 0.08; O 0.79 -1.76 2.18; Zn 1.48 1.85 1.91; Zn 2.91 0.56 -1.16; In -1.79 1.05 2.53; O 0.25 1.07 3.15", "imaginary_wavenumber_cm⁻¹": 1129, "over_the_lowest_site_eV": {"r²SCAN": 0.93, "HSE06": 0.97, "DD-PBE0": 0.98, "HISS": 1.14, "HSE06, relaxed": 0.97}, "prefactor_from_r²SCAN's_lowest_site_THz": {"100 °C": 520.0, "200 °C": 170.0, "300 °C": 86.0, "400 °C": 55.0}, "share_of_the_network's_resistance_in_r²SCAN": {"100 °C": "0%", "400 °C": "5%"}, "sets_the_barrier_in": ["HISS"]}], "long-range_barrier_eV": {"r²SCAN": 1.05, "HSE06": 1.04, "DD-PBE0": 1.05, "HISS": 1.14, "HSE06, relaxed": 1.05}, "its_range_across_methods": {"eV": 0.09, "percent_of_their_mean": 9}, "that_barrier_plus_the_lowest_site's_formation_energy_eV": {"r²SCAN": -0.44, "HSE06": -0.3, "DD-PBE0": 0.01, "HISS": 0.1, "HSE06, relaxed": -0.26}, "level_(+1/−1)_between_the_lowest_forms,_with_H⁻_alone_at_−1,_from_the_conduction_edge_eV": {"r²SCAN": 1.3, "HSE06": 1.16, "DD-PBE0": 0.85, "HISS": 0.79, "HSE06, relaxed": 1.12}, "that_level_with_the_lower_of_H⁻_and_a_hydroxyl_beside_two_trapped_electrons_eV": {"r²SCAN": 0.91, "HSE06": 0.75, "DD-PBE0": 0.44, "HISS": 0.42, "HSE06, relaxed": 0.69}, "methods_agree_on_that_one's_sign": true, "diffusivity": {"100 °C": {"log10_of_D_in_cm²/s": {"r²SCAN": -15.3, "HSE06": -15.1, "DD-PBE0": -15.2, "HISS": -16.0, "HSE06, relaxed": -15.1}, "range_in_decades": 0.9, "log10_of_D_at_the_edge": "the same", "proton's_over_deuteron's_in_r²SCAN": 2.1}, "200 °C": {"log10_of_D_in_cm²/s": {"r²SCAN": -12.5, "HSE06": -12.4, "DD-PBE0": -12.4, "HISS": -13.1, "HSE06, relaxed": -12.4}, "range_in_decades": 0.7, "log10_of_D_at_the_edge": "the same", "proton's_over_deuteron's_in_r²SCAN": 2.0}, "300 °C": {"log10_of_D_in_cm²/s": {"r²SCAN": -10.7, "HSE06": -10.6, "DD-PBE0": -10.7, "HISS": -11.2, "HSE06, relaxed": -10.6}, "range_in_decades": 0.6, "log10_of_D_at_the_edge": "the same", "proton's_over_deuteron's_in_r²SCAN": 1.9}, "400 °C": {"log10_of_D_in_cm²/s": {"r²SCAN": -9.5, "HSE06": -9.4, "DD-PBE0": -9.4, "HISS": -9.9, "HSE06, relaxed": -9.4}, "range_in_decades": 0.5, "log10_of_D_at_the_edge": "the same", "proton's_over_deuteron's_in_r²SCAN": 1.7}}, "Arrhenius_fit_of_D": {"activation_energy_eV": {"r²SCAN": 0.97, "HSE06": 0.95, "DD-PBE0": 0.96, "HISS": 1.01, "HSE06, relaxed": 0.96}, "log10_of_D0_in_cm²/s": {"r²SCAN": -2.2, "HSE06": -2.2, "DD-PBE0": -2.2, "HISS": -2.3, "HSE06, relaxed": -2.2}}, "notes": ["The defect was undone at 43 minima of charge +1, and the film gained under 0.05 eV at each."], "run_times": ["rough r²SCAN relaxations of a search, in our DFT code, 49 runs (145 atoms): 30 to 380 s each on 4 vCPUs (AMD EPYC, Intel Xeon).", "rough r²SCAN searches for saddles, from guesses or nudged elastic bands, with their descents, in our DFT code, 360 runs (146 atoms): 61 to 3,431 s each on 4 vCPUs (AMD EPYC, Intel Xeon).", "rough r²SCAN nudged elastic bands with twice the images, and their saddles and descents, in our DFT code (146 atoms): 431 s on 8 vCPUs (AMD EPYC).", "r²SCAN relaxation and single point, in our DFT code, 6 runs (146 atoms): 158 to 661 s each on 8 vCPUs (AMD EPYC, Intel Xeon).", "single points in HSE06, DD-PBE0, HISS, with the search for lower states, in our DFT code, 17 runs (146 atoms): 37 to 54 s each on one H100.", "HSE06 relaxation and single point, in our DFT code, 6 runs (146 atoms): 22 to 34 s each on one H100.", "the whole cell's rough r²SCAN force constants, by finite differences, in our DFT code, 17 runs (146 atoms): 110 to 159 s each on one H100.", "r²SCAN saddle search and single point, in our DFT code, 11 runs (146 atoms): 179 to 541 s each on 8 vCPUs (AMD EPYC, Intel Xeon).", "HSE06 saddle search and single point, in our DFT code, 11 runs (146 atoms): 25 to 30 s each on one H100.", "the molecule H₂ in each method, in our DFT code (2 atoms): 128 s on 8 vCPUs (AMD EPYC)."]}